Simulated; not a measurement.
{"reaction": "HfCl3I → HfCl3 + I", "what": "Loss of I from trichloroiodohafnium as a radical, in the gas", "about": "Each species is calculated as one uncharged molecule in vacuum, in its lowest form found, whatever its form in a real solid, liquid or vapour. Molecules are chosen to fill series, and some have never been made.", "series": ["Loss of I from MCl3I as a radical, in the gas", "Loss of X from HfCl3X as a radical, in the gas", "Loss of I from HfIZ3 as a radical, in the gas"], "method": {"program": "The DFT code, in Gaussian basis sets, with all electrons and scalar relativity (X2C).", "structures": "Shapes, conformers and spins were searched with the learned potential OrbMol-v2. The lowest few of each spin were then relaxed in PBE0-D3(BJ), which also gave the harmonic vibrations. That used x2c-TZVPPall on C and H, and the energies' basis on other atoms.", "energies": "Single points on those structures, each with a search for lower electronic states, in x2c-TZVPPall (quadruple zeta from K on) with added diffuse functions, and with no counterpoise correction. Open shells are unrestricted, and so is a singlet where that lowers it. Each species has the spin that is lowest in ωB97M-V, which is the main method. ωB97M(2) is a double hybrid. Its second-order term can fail badly for a partly filled d shell, above all in the first row.", "CCSD(T)": "On restricted Hartree–Fock orbitals, in x2c-TZVPPall, plus MP2's change on going to x2c-QZVPPall with added diffuse functions. Hf to Hg instead have cc-pwCVTZ-PP and cc-pwCVQZ-PP, with core potentials. The valence is correlated, with any shells just under it, and the rest is frozen. It isn't extrapolated to a complete basis.", "thermal_terms": "An ideal gas at 1 bar, of rigid rotors with PBE0-D3(BJ)'s unscaled harmonic vibrations. The entropy of modes under about 100 cm⁻¹ is damped by Grimme's formula. Only one conformer counts, so entropies and free energies of floppy molecules are rough. All the methods share these terms, and the spin–orbit shift.", "charges_and_bond_orders": "Intrinsic charges and spin populations come from the DFT code's own form of intrinsic atomic orbitals, and bond orders are Wiberg–Mayer indices in similar orbitals.", "spin_orbit_coupling": "Its shift is that of self-consistent two-component PBE0, in a triple-zeta basis with spin–orbit core potentials on heavy atoms. A light degenerate radical has its first-order lowering instead, and a free F, Cl or Br atom has its hydride's shift plus that lowering (an atom's from the DFT code's built-in PBE atom)."}, "check_against_measurements": "This reaction counts as unchecked, as the check had too few cases like it. On 30 measured transition metals' bond enthalpies (nearly all to F, Cl or methyl, and none of them to Zr or Hf), ωB97M-V is off by a mean of 18 kJ/mol (4.8%), and passes the marks that were set beforehand.", "check_of_the_search": "Of 139 random reactions that were searched again, with 2.5 times the effort and other random starts, 0 of 263 species and 2 of 32 saddles came out over 4 kJ/mol lower. The largest fall in a barrier was 41 kJ/mol (13%). The reaction enthalpies moved by a mean of 0.1 kJ/mol (0.04%). That leaves out 1 whose repeat hadn't ended.", "products_less_reactants": {"enthalpy_at_298_K_kJ_per_mol": {"ωB97M-V": 339.0, "PBE0-D3(BJ)": 350.0, "r²SCAN-D4": 350.1, "ωB97M(2)": 355.6, "CCSD(T)": 355.6}, "agreement": "The 5 values agree on its sign. They span 17 kJ/mol, or 5% of ωB97M-V's.", "its_parts_kJ_per_mol": {"ωB97M-V electronic energy": 372.3, "spin–orbit shift": -31.6, "PBE0-D3(BJ) zero-point energy": -2.7, "heating to 298 K": 1.1}, "PBE0-D3(BJ)_entropy_at_298_K_J_per_mol_K": 132, "ωB97M-V_Gibbs_energy_at_1_bar_kJ_per_mol": {"298 K": 300, "500 K": 272, "700 K": 245}, "D3(BJ)_dispersion's_part_of_PBE0's_value_kJ_per_mol": 10.0}, "the_broken_bond_in_PBE0-D3(BJ)": {"ligand": "I", "distances_Å": {"Hf–I": 2.671}, "bond_order": 1.16, "relaxed_force_constant_N_per_m": 180, "ligand's_intrinsic_charge_e": -0.23, "ligand's_Bader_charge_e": -0.52, "electronic_energy_to_part_the_unrelaxed_fragments_kJ_per_mol": 409, "their_relaxation_afterwards_kJ_per_mol": {"the rest": -27, "the ligand": 0}}, "ceilings_on_the_rate": {"method": "A rough ceiling, as no path was searched: the equilibrium constant, times the rate at which the two products would rejoin if every collision of hard spheres 5 Å across did so, and at most kT/h. A barrier to rejoining, a change of spin or the need to line up makes the real rate lower, perhaps by powers of ten. It's the forward rate alone, in the high-pressure limit, so a small molecule at a reactor's pressure can be far slower, and a surface far faster. The rates aren't checked against measurements, and an error of 10 kJ/mol changes one 8-fold at 300 °C. The methods share their entropies, whose error can be tenfold too, and isn't in the spread.", "200 °C": {"log10_of_the_rate_per_s": {"ωB97M-V": -20.8, "PBE0-D3(BJ)": -22.1, "r²SCAN-D4": -22.1, "ωB97M(2)": -22.7, "CCSD(T)": -22.7}, "spread_across_methods_in_powers_of_ten": 1.8, "in_ωB97M-V": {"set_by": "the products' parting", "ΔH_kJ_per_mol": 338, "log10_of_the_prefactor_of_exp(−ΔH/RT)_per_s": 16.5}}, "300 °C": {"log10_of_the_rate_per_s": {"ωB97M-V": -14.3, "PBE0-D3(BJ)": -15.3, "r²SCAN-D4": -15.3, "ωB97M(2)": -15.8, "CCSD(T)": -15.8}, "spread_across_methods_in_powers_of_ten": 1.5, "in_ωB97M-V": {"set_by": "the products' parting", "ΔH_kJ_per_mol": 338, "log10_of_the_prefactor_of_exp(−ΔH/RT)_per_s": 16.5}}, "400 °C": {"log10_of_the_rate_per_s": {"ωB97M-V": -9.8, "PBE0-D3(BJ)": -10.6, "r²SCAN-D4": -10.6, "ωB97M(2)": -11.1, "CCSD(T)": -11.1}, "spread_across_methods_in_powers_of_ten": 1.3, "in_ωB97M-V": {"set_by": "the products' parting", "ΔH_kJ_per_mol": 338, "log10_of_the_prefactor_of_exp(−ΔH/RT)_per_s": 16.4}}}, "species": [{"species": "HfCl3I", "name": "trichloroiodohafnium", "formula": "Cl3HfI", "spin": "singlet", "starts_relaxed": {"by the learned potential": 16, "by DFT, until clearly higher": 3}, "in_PBE0-D3(BJ)": {"bonds_to_the_centre": [{"ligand": "Cl", "count": 3, "distances_Å": {"Hf–Cl": 2.3}, "bond_order": 1.09, "relaxed_force_constant_N_per_m": 263, "ligand's_intrinsic_charge_e": -0.3}, {"ligand": "I", "count": 1, "distances_Å": {"Hf–I": 2.671}, "bond_order": 1.16, "relaxed_force_constant_N_per_m": 180, "ligand's_intrinsic_charge_e": -0.23}], "angles_degrees": {"Cl–Hf–Cl": [109], "Cl–Hf–I": [110]}, "centre's_charge_e": {"intrinsic": 1.12, "Bader": 2.33}, "dipole_moment_D": 0.3, "highest_filled_level_eV": -8.4, "orbital_gap_eV": 6.15, "zero_point_energy_kJ_per_mol": 11.0, "entropy_at_298_K_J_per_mol_K": 396, "strongest_harmonic_infrared_bands_[cm⁻¹,km/mol]": [[102, 2], [209, 23], [388, 37], [396, 155]], "atoms_Å": "Hf 0.000 0.000 0.000; Cl 1.677 -1.240 -0.968; Cl 0.689 2.185 0.195; Cl -0.466 -0.842 2.089; I -2.194 -0.115 -1.520"}}, {"species": "HfCl3", "name": "hafnium trichloride", "formula": "Cl3Hf", "spin": "doublet", "⟨S²⟩_in_ωB97M-V": 0.751, "starts_relaxed": {"by the learned potential": 16, "by DFT, until clearly higher": 5}, "in_PBE0-D3(BJ)": {"bonds_to_the_centre": [{"ligand": "Cl", "count": 3, "distances_Å": {"Hf–Cl": 2.307}, "bond_order": 1.06, "relaxed_force_constant_N_per_m": 251, "ligand's_intrinsic_charge_e": -0.33}], "angles_degrees": {"Cl–Hf–Cl": [120]}, "centre's_charge_e": {"intrinsic": 1.0, "Bader": 1.93}, "centre's_intrinsic_spin_population": 1.05, "dipole_moment_D": 0.0, "highest_filled_level_eV": -6.13, "orbital_gap_eV": 3.63, "zero_point_energy_kJ_per_mol": 8.3, "entropy_at_298_K_J_per_mol_K": 347, "strongest_harmonic_infrared_bands_[cm⁻¹,km/mol]": [[393, 173]], "atoms_Å": "Hf 0.000 0.000 0.000; Cl 0.525 -2.243 0.124; Cl -2.089 0.659 -0.722; Cl 1.567 1.585 0.594"}}, {"species": "I", "name": "iodine atom", "formula": "I", "smiles": "[I]", "spin": "doublet", "⟨S²⟩_in_ωB97M-V": 0.753}], "run_times": ["search over shapes, conformers and spins, with the learned potential OrbMol-v2, 2 runs (4 to 5 atoms): 13 to 17 s each on 4 vCPUs (AMD EPYC).", "PBE0-D3(BJ) relaxations and vibrations, in the DFT code, 3 runs (1 to 5 atoms): 6 to 619 s each on 4 vCPUs (AMD EPYC).", "single points in four functionals, with PBE0's charges and bond orders, in the DFT code, 3 runs (1 to 5 atoms): 7 to 170 s each on 4 vCPUs (AMD EPYC).", "PBE0 single points without and with spin–orbit coupling, in the DFT code, 3 runs (1 to 5 atoms): 4 to 28 s each on 4 vCPUs (AMD EPYC).", "CCSD(T) in a triple-zeta basis, and MP2 in a quadruple-zeta one, in the DFT code (5 atoms): 56 s on 16 vCPUs (AMD EPYC).", "CCSD(T) in a triple-zeta basis, and MP2 in a quadruple-zeta one, in the DFT code (4 atoms): 118 s on 8 vCPUs (AMD EPYC).", "CCSD(T) in a triple-zeta basis, and MP2 in a quadruple-zeta one, in the DFT code (1 atoms): 5 s on 4 vCPUs (AMD EPYC).", "PBE0-D3(BJ) single points of the two unrelaxed fragments, in the DFT code (4 atoms): 12 s on 4 vCPUs (AMD EPYC)."]}